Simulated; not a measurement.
{"formula": "BaIr2SnSb", "space_group": "P2_1/m", "property": "orbital make-up of the electronic states", "method": {"name": "r²SCAN, with Löwdin's projections of the states", "program": "our DFT code", "known_error": "In our tests on 61 crystals, our DFT code and VASP agreed within 0.05 eV on a centre and 1 point on a share nine times in ten, but another choice of orbitals often changes a share by 10 to 60% of itself, and typically moves a centre by 0.1 eV, or by 0.3 for an early metal's d and 0.7 for a metal's p."}, "notes": ["Our DFT code projects the states on free atoms' orbitals, made orthogonal by Löwdin's method, and our own script averages over energy, so counts and shares are approximate.", "A shell's centre is the mean energy of the middle 80% of its filled states, over all its element's atoms, and its marks are the means around their 10% and 90% points. Its count includes its share of the bonds, so a formally empty shell has one too.", "Energies are from the Fermi level, and states are counted down to −12 eV, or −17 for Ba 5p, Sn 5s, Sn 5p, Sb 5s and Sb 5p. A shell may have gaps between its marks, so its centre is a mean and needn't be a level. Weight in a distant band can pull a mark far out, and the centre too.", "Densities of states are of both spins, and are converged to about 5%, except beside narrow peaks and in dips. Those at the Fermi level are averaged over about 0.1 eV, so beside a steep edge they take in its tail.", "The rest of the states lies in shells that aren't named, such as most elements' outer s, or in no orbital, as between the atoms. Most metals' empty p shells aren't projected on, so their neighbours' counts and shares take in part of that weight.", "The empty d shell of Ba is projected on for the shares, and not for the counts.", "The d shell of Ba is wide enough to take in part of the neighbours' states, so its weight at the Fermi level can be too high.", "These states are calculated without spin–orbit coupling, which would split Ba 5p, Ir 5d, Sb 5p and Sn 5p."], "values": {"filled_shells": {"Ba 5p": {"electrons_per_atom": 6.0, "centre_eV": -13.23, "lower_mark_eV": -13.4, "upper_mark_eV": -11.9}, "Ir 5d": {"electrons_per_atom": 8.3, "centre_eV": -2.43, "lower_mark_eV": -4.5, "upper_mark_eV": -0.9}, "Sn 5s": {"electrons_per_atom": 1.5, "centre_eV": -7.6, "lower_mark_eV": -9.5, "upper_mark_eV": -2.7}, "Sn 5p": {"electrons_per_atom": 2.7, "centre_eV": -3.25, "lower_mark_eV": -7.4, "upper_mark_eV": -0.5}, "Sb 5s": {"electrons_per_atom": 1.6, "centre_eV": -10.18, "lower_mark_eV": -11.4, "upper_mark_eV": -5.6}, "Sb 5p": {"electrons_per_atom": 3.5, "centre_eV": -4.04, "lower_mark_eV": -6.0, "upper_mark_eV": -1.1}}, "states_at_the_fermi_level_per_eV_per_atom": 0.7, "mean_states_per_eV_per_atom_in_ranges_from_the_fermi_level": {"−1.5 to 0 eV": 0.67, "−0.3 to 0 eV": 0.64, "0 to 0.3 eV": 0.66, "0 to 1.5 eV": 0.49}, "shares_at_the_fermi_level_percent": {"Ir 5d": 45, "Sn 5p": 16, "Ba 5d": 16, "Sb 5p": 11, "Sb 5s": 2, "Sn 5s": 1, "the rest": 8}, "states_at_the_fermi_level_per_eV_per_atom_of_its_element": {"Ba 5d": 0.54, "Ir 5d": 0.8, "Sn 5s": 0.048, "Sn 5p": 0.56, "Sb 5s": 0.059, "Sb 5p": 0.4}}, "structure": {"cell": {"a": 4.74, "b": 4.597, "c": 10.7, "beta": 91.88}, "sites": [["Ba", "2e", 0.2369, 0.25, 0.2472], ["Ir", "2e", 0.2632, 0.25, 0.6295], ["Ir", "2e", 0.8134, 0.25, 0.0059], ["Sn", "2e", 0.7528, 0.25, 0.5021], ["Sb", "2e", 0.295, 0.25, 0.8812]], "relaxed_in": "r²SCAN", "starting_structure": "a calculated one from the Open Quantum Materials Database"}, "ground_state": {"method": "r²SCAN", "program": "our DFT code", "energy_above_hull_meV_per_atom": 76, "magnetic_order": "none"}, "notes_on_the_results": {"notes": ["Within 1.5 eV of the Fermi level the density of states, per eV and atom and averaged over about 0.1 eV, is highest (0.98) at −1.40 eV. Within 1.5 eV of the Fermi level it is lowest (0.37) at the upper end of that range."]}, "run_times": {"this_property": ["Our DFT code, r²SCAN single point with density of states, 2 runs (10 atoms, 256 k-points, 1,176-point k-mesh for the density of states): 41 to 55 s each on 16 vCPUs (AMD EPYC).", "Of these, the runs added for the analysis of the shells (methods run: r²SCAN) used 15 vCPU-minutes.", "Of these, the runs added for the analysis of the Fermi level (methods run: r²SCAN) used 11 vCPU-minutes.", "A calculation may also rest on runs that weren't added for it."]}}